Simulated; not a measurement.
{"formula": "Ca2LaAg9", "space_group": "R-3m", "property": "Bader charges", "method": {"name": "r²SCAN, with Bader's analysis of the density", "program": "our DFT code", "known_error": "In our tests on over 100 crystals, our DFT code's and VASP's mean charges of an element differed by 0.01 e in the median, and by about 0.3 e at most, in perchlorates, where our DFT code's match a calculation with all the electrons."}, "notes": ["Sites are numbered by element in the order of the structure's list, and are given only where an element's atoms differ by 0.05 e or more.", "A Bader charge is not an oxidation state: in a salt it's usually smaller, and in an alloy it also counts how the atoms share the space.", "Our own script averages the atoms' charges, and gives any maximum of the density on a bond between two like atoms of a non-metal or metalloid to those atoms.", "Electrons between the atoms, as in an electride, count as an atom's unless the density has a maximum there."], "structure": {"cell": {"a": 5.673, "c": 27.777}, "sites": [["Ca", "6c", 0, 0, 0.1434], ["La", "3a", 0, 0, 0], ["Ag", "3b", 0, 0, 0.5], ["Ag", "6c", 0, 0, 0.3327], ["Ag", "18h", 0.166, 0.834, 0.2494]], "relaxed_in": "r²SCAN", "starting_structure": "a calculated one from the Alexandria database"}, "values": {"mean_charges_e": {"Ca": 1.37, "La": 1.54, "Ag": -0.48}, "charges_of_unlike_sites_e": {"Ag1": -0.65, "Ag2": -0.37, "Ag3": -0.48}, "mean_basin_volumes_Å3": {"Ca": 15.1, "La": 24.8, "Ag": 22.6}}, "ground_state": {"method": "r²SCAN", "program": "our DFT code", "energy_above_hull_meV_per_atom": 28, "magnetic_order": "none"}, "run_times": {"this_property": ["Our DFT code, r²SCAN single point with Bader charges (12 atoms, 392 k-points): 56 s on 4 vCPUs (Intel Xeon)."]}}